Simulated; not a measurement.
{"material": "amorphous Al₄₁Mg₂₇Hf₁₈Si₁₄ oxide", "nominal_atomic_percent": {"Al": 16.24, "Hf": 7.13, "Mg": 10.69, "O": 60.4, "Si": 5.54}, "how_its_cells_were_made": "The learned potential PET-MAD-S 1.6 cooled 6 melts of about 98 atoms (starting temperature 3200 to 3600 K) at 70 to 80 K/ps, with its pressure corrected to DFT's, to 45% of their starting temperature, and then to 300 K in a few ps. VASP, in r²SCAN+rVV10 without spin, then relaxed each glass's atoms and volume at 0 K. Springs kept the hot anions from pairing. So fast a quench leaves more disorder than a real glass has, and the composition may really crystallise or unmix.", "cells": 6, "density": {"method": "The volume that VASP's r²SCAN+rVV10 gave after the learned potential's quench.", "known_error": "It was 4% from the measured density (root mean square) in 45 oxide glasses and dense films.", "g_per_cm3": 4.41}, "thermal_conductivity": {"method": "Calculated by the harmonic theory of Allen and Feldman, in r²SCAN+rVV10 without spin, by our plane-wave PAW DFT code. That relaxed each cell's atoms again at its volume, to 0.003 eV/Å, and found its force constants by perturbation theory, at 500 eV and Γ. They were interpolated to 4×4×4 wavevectors, with the long-ranged forces of the Born charges. A mode's diffusivity sums its couplings to the others by the heat flux, and we gave that sum's delta function a Gaussian's standard deviation of 1.4 meV, which is four spacings of the lower half of the modes. The modes have Bose–Einstein statistics, and the structure is frozen at every temperature. Anharmonicity, the long free paths of sound waves, any electrons' heat and a film's interfaces are left out.", "known_error": "It usually reads low, and it failed its check on films. For about 55 bulk oxide glasses at room temperature, it gave a median 0.8 of the measured value, and 0.65 to 1.1 for eight in ten. About a quarter of those were measured as diffusivities, which we multiplied by our own heat capacities. For 19 oxide and nitride films the median was 0.8 too, but that range was 0.5 to 1.6, and it predicted the changes between one laboratory's films no better than assuming none. In–Zn and In–Ga–Zn oxides read 0.45 to 0.75, and no oxide of Hf or Zr could be checked. Other temperatures are nearly unchecked, and the cold values can be much lower still, as Si₃N₄'s was at 100 K.", "numerical_tests": "In tests on three to fourteen oxide cells each, other k-points, a higher cutoff or HSE06 moved the value at 300 K by under 2%. Twice the atoms moved Al₂O₃'s by 2%, and SiO₂'s by −1 ± 8%. VASP's force constants, with our own sum, agreed within 3% in two cells.", "at_300_k_w_per_m_k": 1.01, "its_standard_error_over_the_cells": 0.02, "by_cell_at_300_k_w_per_m_k": {"1": 1.02, "2": 1.02, "3": 0.954, "4": 0.981, "5": 1.07, "6": 1.02}, "thermal_diffusivity_at_300_k_mm2_per_s": 0.419, "by_temperature_w_per_m_k": {"100 K": 0.426, "150 K": 0.646, "200 K": 0.809, "250 K": 0.927, "300 K": 1.01, "400 K": 1.12, "500 K": 1.18, "600 K": 1.22}}, "minimum_thermal_conductivity": {"method": "Cahill and Pohl's formula, for comparison, with the speeds of sound from Voigt's averages of VASP's r²SCAN+rVV10 elastic constants. For those a learned potential proposed how the ions follow a strain.", "known_error": "For about 75 oxides and nitrides, the value at 300 K was a median 1.0 times the measured one, and 0.7 to 1.6 for eight in ten. Such cells' Young's moduli average about a fifth under the measured ones, so the speeds are probably a tenth low.", "longitudinal_and_transverse_speeds_km_per_s": [6.11, 3.26], "at_300_k_w_per_m_k": 1.2, "at_high_temperature_w_per_m_k": 1.4}, "thermodynamics": {"method": "Our harmonic sums over the same r²SCAN+rVV10 modes of our DFT code, at constant volume.", "known_error": "They weren't checked against measurements. They leave out anharmonicity, expansion, the glass transition and the configurational entropy.", "heat_capacity_j_per_g_k": {"100 K": 0.185, "150 K": 0.305, "200 K": 0.405, "250 K": 0.485, "300 K": 0.547, "400 K": 0.632, "500 K": 0.684, "600 K": 0.716}, "vibrational_entropy_at_300_k_j_per_k_and_mole_of_atoms": 15.6, "zero_point_energy_mev_per_atom": 84.4}, "vibrations": {"method": "Our sums over the same harmonic r²SCAN+rVV10 modes and Allen–Feldman diffusivities of our DFT code, with the cells pooled. A participation ratio is 1 where all atoms share a mode's energy equally.", "known_error": "They weren't checked against measurements. In four cells of various glasses, VASP's wavenumbers agreed within about 5 cm⁻¹ (root mean square). So small a cell describes the lowest band poorly, and overstates a localised mode's participation ratio.", "columns": ["per cent of the modes", "their mean diffusivity in mm²/s", "per cent of the conductivity at 300 K", "their mean participation ratio at Γ", "per cent of the infrared intensity at Γ, by the Born charges of every cell"], "by_wavenumber_per_cm": {"0 to 100": [5.0, 0.693, 12.2, 0.16, 0.6], "100 to 200": [13.0, 0.501, 21.8, 0.35, 3.0], "200 to 300": [15.2, 0.483, 22.9, 0.45, 7.1], "300 to 400": [14.9, 0.433, 18.0, 0.45, 11.3], "400 to 500": [13.4, 0.353, 11.5, 0.42, 15.9], "500 to 600": [10.9, 0.286, 6.4, 0.35, 13.9], "600 to 700": [8.6, 0.247, 3.6, 0.29, 12.0], "700 to 800": [6.9, 0.209, 1.9, 0.2, 12.1], "800 to 900": [5.4, 0.184, 1.0, 0.13, 10.2], "900 to 1000": [4.3, 0.151, 0.5, 0.1, 7.7], "1000 to 1100": [2.0, 0.132, 0.2, 0.06, 4.4], "1100 to 1200": [0.5, 0.094, 0.0, 0.03, 1.6], "1200 to 1300": [0.1, 0.031, 0.0, 0.02, 0.2]}}, "dielectric_response": {"method": "Perturbation theory in r²SCAN+rVV10 by our DFT code, on a shifted 2×2×2 mesh, with the ions' part from the harmonic modes at Γ. One soft mode can dominate that part in a cell, so these are medians over every cell.", "known_error": "These weren't themselves checked against measurements. In 356 oxide cells both constants were a median 2% above those of a method in VASP, whose static constant erred by about 25% against measured oxides. That one was 1.6 to 1.8 times too high for five of nine films with much La or Zr, and only 0.4 to 0.6 of the four highest measured constants, those of Nb₂O₅, SrTa₂O₆, LaLuO₃ and a bismuth borate.", "electronic_dielectric_constant": 3.03, "static_dielectric_constant": 10.1, "mean_born_charges_e": {"Al": 2.75, "Hf": 4.5, "Mg": 2.08, "O": -1.93, "Si": 3.26}}, "run_times": ["r²SCAN+rVV10 relaxation, perturbation theory with a field and Allen–Feldman sums in our DFT code, 6 runs (96 to 101 atoms): 385 to 527 s each on 16 vCPUs (AMD EPYC)."]}